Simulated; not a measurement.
{"formula": "LuPtSb", "space_group": "F-43m", "property": "Mössbauer parameters", "of": {"nucleus": "121Sb"}, "method": {"name": "r²SCAN", "program": "dft", "known_error": "In our tests its isomer shifts missed 16 measured ones by 0.5 mm/s on average, and its quadrupole couplings missed 83 measured ones of various elements, three of them Sb's, by 10% in the median."}, "notes": ["The parameters are for atoms at rest. Velocities are for the γ ray of 37.13 keV.", "The isomer shift is against InSb, from the density at the nucleus by a straight line that is fitted to the measured shifts of 16 sites. In our tests that line put InSb itself at +0.47 mm/s, and not at zero. How well it ranks similar crystals hasn't been tested.", "The values leave out spin–orbit coupling.", "The remaining notes are on the crystal's structure and ground state.", "With spin–orbit coupling a gap in r²SCAN is usually too narrow, so it needn't be nearer the real one than the gap without."], "caution": "The crystal's structure or ground state is in some doubt; see the notes after the results.", "values": {"sites": {"Sb": {"isomer_shift_mm_per_s": 1.78, "quadrupole_coupling_mm_per_s": 0}}}, "structure": {"cell": {"a": 6.494}, "sites": [["Lu", "4a", 0, 0, 0], ["Pt", "4c", 0.25, 0.25, 0.25], ["Sb", "4b", 0.5, 0.5, 0.5]], "relaxed_in": "r²SCAN", "starting_structure": "a calculated one from the Materials Project"}, "ground_state": {"method": "r²SCAN", "program": "dft", "energy_above_hull_meV_per_atom": 0, "magnetic_order": "none"}, "notes_on_the_results": {"notes": ["By Löwdin's projections, Sb's valence shell holds 1.51 s and 3.66 p electrons. These counts move charge from anions to cations, so they compare only between sites with like neighbours, and to about 0.03 electron. In a few test crystals an s electron was worth about −19 mm/s of shift, and a p electron +1.", "The remaining notes are on the crystal's structure and ground state.", "Without spin–orbit coupling, a narrow gap in r²SCAN of a compound of Sb, Te, Hg or Tl can be too wide as well as too narrow."]}, "run_times": {"this_property": ["r²SCAN single point with electric field gradients (3 atoms, 8×8×8 k-mesh): 5 s on 4 vCPUs (AMD EPYC).", "r²SCAN single point (3 atoms, 8×8×8 k-mesh): 3 s on 4 vCPUs (AMD EPYC).", "Together these used 32 vCPU-seconds."]}}